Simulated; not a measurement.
{"molecule": "tBuOH", "what": "The cross section and rate for the ionisation of tert-butanol by electrons, with its polarisability, in the gas", "formula": "C4H10O", "smiles": "CC(C)(C)O", "about": "Each species is calculated as one molecule in vacuum, in its lowest form found. Molecules are chosen to fill series, and some have never been made.", "series": ["The ions of the hydroxyl compounds ROH, in the gas"], "method": {"structure": "The lowest form found of the neutral, a singlet, from starts that the learned potential OrbMol-v2 proposed. It was relaxed in ωB97X-D3(BJ), in PySCF.", "cross_section": "The binary-encounter-Bethe (BEB) model of Kim and Rudd (Phys. Rev. A 50, 3954), a formula with no fitted constant, on the binding and kinetic energies of Hartree–Fock orbitals from PySCF 2.15.1. Those are in def2-TZVP. The level with the largest share (96%) of the orbital that ωB97X-D3(BJ)'s ion lacks is moved to ωB97M-V's vertical ionisation energy, as is any that lies above that, and the others keep Hartree–Fock's energies, which are often too deep. The rates depend strongly on those levels, so they're rougher than the peak. It's the total over all the ions that a collision gives, but leaves out excitation followed by autoionisation. Orbitals of like energies are listed together.", "on_G₀W₀'s_levels": "The same sum, on ωB97X-D3(BJ)'s orbitals in that basis, with their binding energies from PySCF's G₀W₀ (density-fitted, by analytic continuation), and with no level moved. Each estimates a band of the photoelectron spectrum, without spin–orbit coupling, though beyond about 20 eV a real band often breaks up into satellites. Levels that DFT puts deeper than 40 eV only keep DFT's energies, and are marked so. A level's make-up is Löwdin's, in the free atoms' orbitals.", "dipole_and_polarisability": "ωB97M-V without its VV10 term, in PySCF, with all electrons in x2c-TZVPPall and diffuse functions. The polarisability is the electronic part alone, from the dipole in small static fields."}, "checks_against_measurements": ["On 13 measured peak cross sections of main-group molecules (etchants, CO2 and halides of Si, Ga, Ge and Sn), BEB on Hartree–Fock's levels is off by a mean of 1.54 Å² (20.6%), and it misses the limits that were set beforehand (20% in values, 50% in their differences, and 85% of those with the right sign). Its mean signed error is -9.8%, and its largest is 3.71 Å². Its differences between related molecules are 38% off, and 10 of the 11 that are clearly not zero have the right sign. On those 13, BEB on G₀W₀'s levels is off by 22.7%, and misses the limits too. On 7 more (alcohols, oxides of nitrogen and C2H2), which are too few to judge, the two are off by 12.5% and 20.6%, or 16.1% and 19.5% with a rough value for SiMe4.", "The rates, and the cross sections away from the peak, aren't checked.", "On 240 measured photoelectron bands up to 20 eV, of 50 small closed-shell molecules with no metal (matched in order), G₀W₀ is off by a mean of 0.24 eV (1.6%) and at most 1.0 eV, which passes the limit of 3% that was set beforehand. On 58 measured first bands of closed shells, many with heavy atoms, G₀W₀ is off by a mean of 0.15 eV (1.3%) and at most 0.5 eV, which passes the limit of 3% that was set beforehand. Radicals' aren't checked.", "On 16 measured polarisabilities (of hydrides, halides, three metallocenes and OsO4), ωB97M-V is off by a mean of 0.31 Å³ (3.6%), which passes the limit of 6% that was set beforehand, as do its trends. Its mean signed error is -2.2%, and its largest is 0.93 Å³. Its differences between related molecules are 11% off, and 23 of the 23 that are clearly not zero have the right sign."], "vertical_ionisation_energy_eV": {"ωB97M-V": 10.18, "PBE0-D3(BJ)": 9.99, "r²SCAN-D4": 9.83, "B2GP-PLYP-D3(BJ)": 10.33, "CCSD(T)": 10.38}, "Hartree–Fock_orbitals_[binding_eV,kinetic_eV,electrons]": [[11.8, 51.3, 2, "moved to the ionisation energy"], [12.6, 40.2, 2], [13.7, 38.2, 2], [13.8, 43.0, 2], [14.0, 28.6, 2], [14.4, 31.2, 2], [15.1, 29.3, 2], [15.6, 31.6, 2], [16.9, 32.2, 4], [18.2, 39.7, 2], [20.9, 42.1, 2], [25.5, 34.9, 4], [28.9, 40.0, 2], [36.8, 67.4, 2], [305.7, 435.9, 8], [559.1, 794.4, 2]], "BEB_cross_section_Å²": {"12 eV": 0.172, "15 eV": 0.847, "20 eV": 3.35, "30 eV": 7.43, "50 eV": 11.1, "70 eV": 12.1, "100 eV": 12.0, "200 eV": 9.75, "500 eV": 5.81, "1000 eV": 3.54}, "its_peak": {"eV": 80, "Å²": 12.2}, "BEB_rate_coefficient_for_Maxwellian_electrons_m³_per_s": {"kT = 2 eV": {"value": 1.4e-16, "with_the_methods'_highest_and_lowest_ionisation_energies": [1.3e-16, 1.6e-16]}, "kT = 3 eV": {"value": 1.5e-15, "with_the_methods'_highest_and_lowest_ionisation_energies": [1.4e-15, 1.6e-15]}, "kT = 5 eV": {"value": 1.2e-14, "with_the_methods'_highest_and_lowest_ionisation_energies": [1.1e-14, 1.2e-14]}, "kT = 10 eV": {"value": 7.2e-14, "with_the_methods'_highest_and_lowest_ionisation_energies": [7.1e-14, 7.3e-14]}}, "on_G₀W₀'s_levels": {"G₀W₀_levels_[binding_eV,kinetic_eV,electrons,make-up]": [[10.5, 58.2, 2, "68% O 2p, 24% C 2p"], [11.7, 45.4, 2, "55% C 2p, 24% O 2p"], [12.7, 36.4, 2, "56% C 2p, 28% H 1s"], [12.9, 43.1, 2, "41% C 2p, 33% O 2p"], [13.3, 29.2, 2, "57% C 2p, 41% H 1s"], [13.7, 33.0, 2, "52% C 2p, 36% H 1s"], [14.2, 28.5, 2, "58% C 2p, 34% H 1s"], [14.7, 32.5, 2, "50% C 2p, 30% H 1s"], [15.7, 30.7, 4, "60% C 2p, 22% H 1s"], [16.8, 37.7, 2, "47% C 2p, 22% O 2p"], [19.2, 43.6, 2, "29% O 2p, 26% H 1s"], [22.6, 35.6, 4, "46% C 2s, 32% H 1s"], [25.2, 41.4, 2, "54% C 2s, 20% H 1s"], [31.6, 67.0, 2, "60% O 2s"], [279.7, 435.5, 8, "99% C 1s", "DFT's"], [522.6, 793.8, 2, "100% O 1s", "DFT's"]], "BEB_cross_section_Å²": {"12 eV": 0.139, "15 eV": 1.16, "20 eV": 4.1, "30 eV": 8.62, "50 eV": 12.5, "70 eV": 13.4, "100 eV": 13.2, "200 eV": 10.6, "500 eV": 6.29, "1000 eV": 3.83}, "its_peak": {"eV": 78, "Å²": 13.5}, "BEB_rate_coefficient_for_Maxwellian_electrons_m³_per_s": {"kT = 2 eV": 1.7e-16, "kT = 3 eV": 1.8e-15, "kT = 5 eV": 1.4e-14, "kT = 10 eV": 8.4e-14}, "agreement": "Its first level, at 10.51 eV, is 3% above ωB97M-V's vertical ionisation energy. Its peak is 11% above that on Hartree–Fock's levels, and its rate at kT = 3 eV is 22% above theirs."}, "in_ωB97M-V": {"dipole_moment_D": 1.61, "mean_polarisability_Å³": 8.63}, "atoms_in_ωB97X-D3(BJ)_Å": "C 0.000 0.000 0.000; C 0.268 -1.492 -0.176; C -0.144 -2.271 1.076; C 1.740 -1.745 -0.514; O -0.555 -1.892 -1.285; H 0.591 0.407 0.835; H -1.067 0.172 0.207; H 0.266 0.544 -0.919; H -1.211 -2.107 1.293; H 0.018 -3.353 0.934; H 0.445 -1.956 1.952; H 1.925 -2.821 -0.674; H 2.018 -1.206 -1.432; H 2.399 -1.410 0.304; H -0.417 -2.836 -1.432", "run_times": ["ωB97X-D3(BJ) relaxations of a neutral species, with its vibrations, and its single points in four functionals and with spin–orbit coupling, and its ions at that structure, its Hartree–Fock orbitals and its dipole in small fields, in PySCF (15 atoms): 292 s on 4 vCPUs (AMD EPYC).", "ωB97X-D3(BJ) single points of a neutral and its cation, with the neutral's Hartree–Fock orbitals and G0W0 levels, in PySCF (15 atoms): 36 s on 4 vCPUs (AMD EPYC)."]}